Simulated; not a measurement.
{"formula": "C14H11NO3", "space_group": "P2_1", "property": "band gap under pressure", "method": {"name": "r²SCAN+rVV10, from cells of slightly less and more volume with the shape and atoms relaxed, at 0 K", "program": "dft", "known_error": "In our tests of r²SCAN on nine mostly stiff crystals without moments, the gap's dE/d ln V was on average 1.0 eV from the measured one and its dE/dP 7 meV per GPa, though a soft crystal's error per GPa can be many times that."}, "notes": ["Its molecules, chains or layers are only weakly bound to one another, so the modulus, and any slope per GPa, is rough.", "The remaining notes are on the crystal's structure and ground state.", "In a crystal of molecules, the gap in r²SCAN+rVV10 was typically 35 to 45% narrower than by G₀W₀ in our tests."], "values": {"gap_slope_with_pressure_meV_per_GPa": -189, "gap_slope_with_log_volume_eV": 1.71, "least_direct_gap_slope_with_log_volume_eV": 1.71, "hydrostatic_bulk_modulus_GPa": 9.1}, "structure": {"cell": {"a": 8.48, "b": 6.042, "c": 11.259, "beta": 94.14}, "sites": [["C", "2a", 0.036, 0, 0.1968], ["C", "2a", 0.0815, 0.6289, 0.1283], ["C", "2a", 0.0803, 0.0903, 0.8819], ["C", "2a", 0.1261, 0.463, 0.8135], ["C", "2a", 0.1398, 0.8332, 0.1682], ["C", "2a", 0.1836, 0.2577, 0.8529], ["C", "2a", 0.1887, 0.9409, 0.5022], ["C", "2a", 0.2484, 0.7324, 0.4771], ["C", "2a", 0.2509, 0.0599, 0.6001], ["C", "2a", 0.3559, 0.2174, 0.8622], ["C", "2a", 0.3717, 0.6432, 0.55], ["C", "2a", 0.3742, 0.9699, 0.674], ["C", "2a", 0.4346, 0.7621, 0.6479], ["C", "2a", 0.4464, 0.0825, 0.7805], ["H", "2a", 0.0814, 0.16, 0.2265], ["H", "2a", 0.093, 0.0108, 0.445], ["H", "2a", 0.1265, 0.9319, 0.9136], ["H", "2a", 0.1616, 0.4997, 0.1037], ["H", "2a", 0.2082, 0.5909, 0.7905], ["H", "2a", 0.1989, 0.641, 0.4002], ["H", "2a", 0.2051, 0.2226, 0.6187], ["H", "2a", 0.2659, 0.8633, 0.1754], ["H", "2a", 0.4196, 0.4818, 0.5311], ["H", "2a", 0.4462, 0.5073, 0.1797], ["H", "2a", 0.47, 0.1926, 0.2946], ["O", "2a", 0.3404, 0.2102, 0.0702], ["O", "2a", 0.4257, 0.7203, -0.0048], ["O", "2a", 0.4515, 0.322, 0.7846], ["N", "2a", 0.4299, 0.2175, 0.9903]], "relaxed_in": "r²SCAN+rVV10", "starting_structure": "a measured one from the Crystallography Open Database"}, "ground_state": {"method": "r²SCAN+rVV10", "program": "dft", "energy_above_hull_meV_per_atom": 359, "band_gap_eV": 2.68, "magnetic_order": "none"}, "notes_on_the_results": {"notes": ["With 2% less and more volume (steps of 0.02 in ln V), and the shape and atoms relaxed, the pressure changes by +0.20 and −0.17 GPa, which is a bulk modulus of 9.1 GPa. Each 1% of volume changes a by 0.24%, b by 0.43% and c by 0.32%, and the angles too.", "The r²SCAN+rVV10 gap changes by −35 meV when squeezed and by +33 meV when stretched, so dE/d ln V is 1.71 eV and dE/dP is −188.8 meV per GPa.", "The gap stays direct, so the least direct gap has nearly the same slope.", "The remaining notes are on the crystal's structure and ground state.", "Its volume ends 6% smaller than in the measured structure from which it began. The calculation leaves out thermal and zero-point expansion."]}, "run_times": {"this_property": ["r²SCAN+rVV10 relaxation in a fixed cell, 9 runs (58 atoms, 72 k-points): from 31 s (1 step) to 3.0 min (10 steps) on 16 vCPUs, summing to 15 min.", "r²SCAN+rVV10 single point with band energies, 3 runs (58 atoms, 18 k-points, bands at 38 k-points): 28 to 36 s each on 16 vCPUs (Intel Xeon), summing to 95 s.", "Together these used 4.4 vCPU-hours."]}}